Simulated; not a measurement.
{"formula": "La3PdAg3", "space_group": "Imm2", "property": "electric field gradients and quadrupole couplings", "method": {"name": "r²SCAN", "program": "our DFT code", "known_error": "In our tests on 74 crystals, 83 quadrupole couplings of various elements lay typically 10% from the measured ones, and within 25% four times in five, though small ones can be far off."}, "notes": ["The gradients are for atoms at rest. Vzz is the tensor's principal value of largest size. A coupling is the size of eQVzz/h, for the isotope's tabulated quadrupole moment Q (Stone, IAEA, INDC(NDS)-0833, 2021). A site's number counts its element's sites in the structure's order.", "The gradient at Pd is what is left of large parts that cancel. In our repeats of gradients over 0.3 × 10²¹ V/m² that passed our other checks, our DFT code's and VASP's sizes differed by over a quarter at 3 of 36 sites of Pd and 12 of 55 of Pt."], "caution": "Some of these results are doubtful; see the notes after them.", "structure": {"cell": {"a": 3.918, "b": 4.766, "c": 20.053}, "sites": [["La", "2a", 0, 0, 0], ["La", "2a", 0, 0, 0.3633], ["La", "2b", 0, 0.5, 0.1705], ["Pd", "2b", 0, 0.5, 0.6078], ["Ag", "2a", 0, 0, 0.5332], ["Ag", "2a", 0, 0, 0.8193], ["Ag", "2b", 0, 0.5, 0.7414]], "relaxed_in": "r²SCAN", "starting_structure": "a calculated one from the Alexandria database"}, "values": {"sites": {"La1": {"Vzz_1e21_V_per_m2": 5.93, "asymmetry": 0.56, "Vzz_axis": "along a", "isotope": "139La", "quadrupole_coupling_size_MHz": 29.6, "highest_NQR_line_MHz": 6.12}, "La2": {"Vzz_1e21_V_per_m2": 6.77, "asymmetry": 0.29, "Vzz_axis": "along a", "isotope": "139La", "quadrupole_coupling_size_MHz": 33.7, "highest_NQR_line_MHz": 7.16}, "La3": {"Vzz_1e21_V_per_m2": -3.66, "asymmetry": 0.81, "Vzz_axis": "along b", "isotope": "139La", "quadrupole_coupling_size_MHz": 18.2, "highest_NQR_line_MHz": 3.63}, "Pd": {"Vzz_1e21_V_per_m2": -10.8, "asymmetry": 0.93, "isotope": "105Pd", "quadrupole_coupling_size_MHz": 172, "highest_NQR_line_MHz": 46.1}, "Ag1": {"Vzz_1e21_V_per_m2": 10.3, "asymmetry": 0.26}, "Ag2": {"Vzz_1e21_V_per_m2": 10.3, "asymmetry": 0.5}, "Ag3": {"Vzz_1e21_V_per_m2": 10.2, "asymmetry": 0.3}}}, "ground_state": {"method": "r²SCAN", "program": "our DFT code", "energy_above_hull_meV_per_atom": 46, "magnetic_order": "none"}, "notes_on_the_results": {"notes": ["At Pd, Ag1, Ag2 and Ag3, a coarser mesh of k-points may change the gradient by up to a quarter, or by 0.04 × 10²¹ V/m² where it is small.", "Where the asymmetry is near 1, Vzz's sign and axis say little."]}, "run_times": {"this_property": ["Our DFT code, r²SCAN single point with electric field gradients, 2 runs (7 atoms): 44 s (1,024 k-points) and 52 s (2,160 k-points) on 16 vCPUs (Intel Xeon)."]}}